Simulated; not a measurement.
{"formula": "TlAuBr2", "space_group": "C2/m", "property": "electric field gradients and quadrupole couplings", "method": {"name": "r²SCAN+rVV10", "program": "dft", "known_error": "These runs use's own PAW data, which differ from the ground state's."}, "notes": ["The gradients are for atoms at rest. Vzz is the tensor's principal value of largest size. A coupling is the size of eQVzz/h, for the isotope's tabulated quadrupole moment Q (Stone, IAEA, INDC(NDS)-0833, 2021).", "Spin–orbit coupling is left out, which can move the gradients at and beside Tl and Au. In our tests it moved some heavy elements' by next to nothing, and Bi's in Bi₂Se₃ by over half.", "We haven't compared a gradient at Tl with measurement, so the known error doesn't cover it.", "The remaining notes are on the crystal's structure and ground state.", "In our tests on compounds of Rh, Ir, Pd, Pt or Au with oxygen or a halogen, the gap in r²SCAN+rVV10 was typically 30 to 50% narrower than HSE06's, which may itself be too wide.", "With spin–orbit coupling a gap in r²SCAN+rVV10 is usually too narrow, so it needn't be nearer the real one than the gap without."], "caution": "The crystal's structure or ground state is in some doubt; see the notes after the results.", "structure": {"cell": {"a": 5.878, "b": 5.895, "c": 7.206, "beta": 107.4}, "sites": [["Tl", "2a", 0, 0, 0], ["Au", "2c", 0, 0, 0.5], ["Br", "4i", 0.3889, 0, 0.7403]], "relaxed_in": "r²SCAN+rVV10", "starting_structure": "a calculated one from the Alexandria database"}, "values": {"sites": {"Tl": {"Vzz_1e21_V_per_m2": 7.22, "asymmetry": 0.72}, "Au": {"Vzz_1e21_V_per_m2": -34.5, "asymmetry": 0.38, "Vzz_axis": "towards a neighbouring Br", "isotope": "197Au", "quadrupole_coupling_size_MHz": 457, "highest_NQR_line_MHz": 234}, "Br": {"Vzz_1e21_V_per_m2": 32.6, "asymmetry": 0.08, "isotope": "79Br", "quadrupole_coupling_size_MHz": 244, "highest_NQR_line_MHz": 122}}}, "ground_state": {"method": "r²SCAN+rVV10", "program": "dft", "energy_above_hull_meV_per_atom": 82, "magnetic_order": "none"}, "notes_on_the_results": {"notes": ["By Löwdin's projections in the DFT code, Au's d orbitals hold 9.75 electrons, and dxy + dx²−y² − (dxz + dyz)/2 − dz² is +0.20, with z along the axis of Vzz. These counts move charge from anions to cations, so they compare only between sites with like neighbours, and to about 0.03 electron. A positive imbalance makes Vzz more positive, but uneven p orbitals, which aren't counted, often outweigh it.", "The gradient at Au is less sure than the known error says. Those of linear gold(I) were 11 to 38% too small, and those of square-planar gold(III) up to 1.9 mm/s off, most of all where the measured one is near zero.", "The remaining notes are on the crystal's structure and ground state.", "The crystal's relaxation moved far from the starting structure."]}, "run_times": {"this_property": ["r²SCAN+rVV10 single point with electric field gradients (4 atoms, 405 k-points): 25 s on 4 vCPUs (Intel Xeon).", "r²SCAN+rVV10 single point (4 atoms, 405 k-points): 18 s on 4 vCPUs (Intel Xeon).", "Together these used 2.9 vCPU-minutes."]}}